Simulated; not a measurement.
{"series": "Permittivity and gap: rutile TiO₂ with 1 M for Ti in 8 formula units, as a (101) film clamped to the lattice of SnO₂", "what_changes": "M", "about": "These values are gathered from the members' own records, and the series may have further members that aren't given here. A pair of members is compared in the methods that have both. The methods disagree on it if two put it in opposite orders, each by more than any stated margin, and it's otherwise too close to tell if one is within that margin. Signs are counted likewise. A percentage is null where the mean size is within the margin. Agreement between methods doesn't show that they're right.", "quantities": [{"quantity": "1000 over the static permittivity normal to the film", "methods_and_checks": ["DFT in VASP at 0 K, in small ordered cells, from structures that the learned potential PET-MAD proposed. Each functional has its own relaxations. A ferroelectric cell's permittivity is that of one frozen domain. So a dopant or strain that makes it more polar can lower it here, and yet raise it at room temperature, by bringing the Curie point nearer. No such permittivity has a check against measurements. Of the checks against measurements that bear on such cells, r²SCAN+rVV10 passed 1 and missed 4, as the members' records say. It missed the check of changes with doping and alloying. A doped cell is one arrangement in one shape of cell, either of which can decide the sign of a change. Undoped rutile TiO₂ is much too soft here. Its permittivity in r²SCAN+rVV10 is about 270 along a and 440 along c, against a measured 90 and 167 at room temperature, and 115 and 251 at 4 K (Samara and Peercy). So it probably turns polar too readily with strain or dopants. In PBEsol even the stress-free crystal distorts, by its vibration at (½, ½, ¼), which the real one doesn't."], "members": [{"member": "Ge", "note": "By formal charges, its ions' shifts give a polarisation in µC/cm² of 19.7 in r²SCAN+rVV10, 23.6 in PBEsol and 19.4 in the LDA. Its own record lists a doubt.", "r²SCAN+rVV10": 13.8, "PBEsol": 14.9, "LDA": 14.0}, {"member": "Hf", "note": "By formal charges, its ions' shifts give a polarisation in µC/cm² of 6.8 in r²SCAN+rVV10, 7.7 in PBEsol and 6 in the LDA. Its own record lists a doubt.", "r²SCAN+rVV10": 7.0, "PBEsol": 7.9, "LDA": 7.6}, {"member": "Si", "note": "By formal charges, its ions' shifts give a polarisation in µC/cm² of 4.9 in r²SCAN+rVV10, 4.3 in PBEsol and 4.2 in the LDA. Its own record lists a doubt.", "r²SCAN+rVV10": 18.4, "PBEsol": 19.4, "LDA": 17.9}, {"member": "Sn", "note": "By formal charges, its ions' shifts give a polarisation in µC/cm² of 6.5 in r²SCAN+rVV10, 7.4 in PBEsol and 5.5 in the LDA. Its own record lists a doubt.", "r²SCAN+rVV10": 8.6, "PBEsol": 9.6, "LDA": 9.4}, {"member": "Zr", "note": "By formal charges, its ions' shifts give a polarisation in µC/cm² of 6.3 in r²SCAN+rVV10, 7.4 in PBEsol and 5.7 in the LDA. Its own record lists a doubt.", "r²SCAN+rVV10": 6.8, "PBEsol": 7.9, "LDA": 7.6}], "agreement": {"margin": 0.4, "all methods": {"on_each_member's_sign": {"agree": 5, "disagree": 0}, "on_each_pair's_order": {"agree": 9, "disagree": 0, "too_close_to_tell": 1}}, "PBEsol against r²SCAN+rVV10": {"on_each_member's_sign": {"agree": 5, "disagree": 0}, "on_each_pair's_order": {"agree": 9, "disagree": 0, "too_close_to_tell": 1}, "mean_difference": 1.02, "mean_absolute_difference_as_percent_of_the_mean_size": 9.3, "mean_absolute_difference_in_changes_between_members_as_percent_of_their_mean_size": 1.7}, "LDA against r²SCAN+rVV10": {"on_each_member's_sign": {"agree": 5, "disagree": 0}, "on_each_pair's_order": {"agree": 9, "disagree": 0, "too_close_to_tell": 1}, "mean_difference": 0.38, "mean_absolute_difference_as_percent_of_the_mean_size": 5.3, "mean_absolute_difference_in_changes_between_members_as_percent_of_their_mean_size": 10.7}}}, {"quantity": "1000 over the mean static permittivity", "methods_and_checks": ["DFT in VASP at 0 K, in small ordered cells, from structures that the learned potential PET-MAD proposed. Each functional has its own relaxations. A ferroelectric cell's permittivity is that of one frozen domain. So a dopant or strain that makes it more polar can lower it here, and yet raise it at room temperature, by bringing the Curie point nearer. No such permittivity has a check against measurements. Of the checks against measurements that bear on such cells, r²SCAN+rVV10 passed 1 and missed 4, as the members' records say. It missed the check of changes with doping and alloying. A doped cell is one arrangement in one shape of cell, either of which can decide the sign of a change. Undoped rutile TiO₂ is much too soft here. Its permittivity in r²SCAN+rVV10 is about 270 along a and 440 along c, against a measured 90 and 167 at room temperature, and 115 and 251 at 4 K (Samara and Peercy). So it probably turns polar too readily with strain or dopants. In PBEsol even the stress-free crystal distorts, by its vibration at (½, ½, ¼), which the real one doesn't."], "members": [{"member": "Ge", "note": "By formal charges, its ions' shifts give a polarisation in µC/cm² of 19.7 in r²SCAN+rVV10, 23.6 in PBEsol and 19.4 in the LDA. Its own record lists a doubt.", "r²SCAN+rVV10": 14.5, "PBEsol": 17.9, "LDA": 14.7}, {"member": "Hf", "note": "By formal charges, its ions' shifts give a polarisation in µC/cm² of 6.8 in r²SCAN+rVV10, 7.7 in PBEsol and 6 in the LDA. Its own record lists a doubt.", "r²SCAN+rVV10": 7.9, "PBEsol": 10.1, "LDA": 8.0}, {"member": "Si", "note": "By formal charges, its ions' shifts give a polarisation in µC/cm² of 4.9 in r²SCAN+rVV10, 4.3 in PBEsol and 4.2 in the LDA. Its own record lists a doubt.", "r²SCAN+rVV10": 12.2, "PBEsol": 14.8, "LDA": 12.6}, {"member": "Sn", "note": "By formal charges, its ions' shifts give a polarisation in µC/cm² of 6.5 in r²SCAN+rVV10, 7.4 in PBEsol and 5.5 in the LDA. Its own record lists a doubt.", "r²SCAN+rVV10": 9.7, "PBEsol": 12.7, "LDA": 9.7}, {"member": "Zr", "note": "By formal charges, its ions' shifts give a polarisation in µC/cm² of 6.3 in r²SCAN+rVV10, 7.4 in PBEsol and 5.7 in the LDA. Its own record lists a doubt.", "r²SCAN+rVV10": 6.8, "PBEsol": 9.5, "LDA": 7.7}], "agreement": {"margin": 0.4, "all methods": {"on_each_member's_sign": {"agree": 5, "disagree": 0}, "on_each_pair's_order": {"agree": 9, "disagree": 0, "too_close_to_tell": 1}}, "PBEsol against r²SCAN+rVV10": {"on_each_member's_sign": {"agree": 5, "disagree": 0}, "on_each_pair's_order": {"agree": 10, "disagree": 0}, "mean_difference": 2.78, "mean_absolute_difference_as_percent_of_the_mean_size": 27.2, "mean_absolute_difference_in_changes_between_members_as_percent_of_their_mean_size": 14.2}, "LDA against r²SCAN+rVV10": {"on_each_member's_sign": {"agree": 5, "disagree": 0}, "on_each_pair's_order": {"agree": 9, "disagree": 0, "too_close_to_tell": 1}, "mean_difference": 0.32, "mean_absolute_difference_as_percent_of_the_mean_size": 3.1, "mean_absolute_difference_in_changes_between_members_as_percent_of_their_mean_size": 10.7}}}, {"quantity": "the permittivity between fields of ±1 MV/cm normal to the film", "methods_and_checks": ["DFT in VASP at 0 K, in small ordered cells, from structures that the learned potential PET-MAD proposed. Each functional has its own relaxations. Of the checks against measurements that bear on such cells, r²SCAN+rVV10 passed none and missed 1, as the members' records say. A doped cell is one arrangement in one shape of cell, either of which can decide the sign of a change."], "members": [{"member": "Ge", "note": "Its own record lists a doubt.", "r²SCAN+rVV10": 72.1, "PBEsol": 67.5, "LDA": 71.3}, {"member": "Hf", "note": "Its own record lists a doubt.", "r²SCAN+rVV10": 138.0, "PBEsol": 125.0, "LDA": 129.0}, {"member": "Si", "note": "Its own record lists a doubt.", "r²SCAN+rVV10": 54.6, "PBEsol": 51.5, "LDA": 55.6}, {"member": "Sn", "note": "Its own record lists a doubt.", "r²SCAN+rVV10": 114.0, "PBEsol": 104.0, "LDA": 106.0}, {"member": "Zr", "note": "Its own record lists a doubt.", "r²SCAN+rVV10": 142.0, "PBEsol": 126.0, "LDA": 132.0}], "agreement": {"margin": 3.8, "all methods": {"on_each_member's_sign": {"agree": 5, "disagree": 0}, "on_each_pair's_order": {"agree": 9, "disagree": 0, "too_close_to_tell": 1}}, "PBEsol against r²SCAN+rVV10": {"on_each_member's_sign": {"agree": 5, "disagree": 0}, "on_each_pair's_order": {"agree": 9, "disagree": 0, "too_close_to_tell": 1}, "mean_difference": -9.34, "mean_absolute_difference_as_percent_of_the_mean_size": 9.0, "mean_absolute_difference_in_changes_between_members_as_percent_of_their_mean_size": 14.2}, "LDA against r²SCAN+rVV10": {"on_each_member's_sign": {"agree": 5, "disagree": 0}, "on_each_pair's_order": {"agree": 9, "disagree": 0, "too_close_to_tell": 1}, "mean_difference": -5.36, "mean_absolute_difference_as_percent_of_the_mean_size": 5.5, "mean_absolute_difference_in_changes_between_members_as_percent_of_their_mean_size": 12.5}}}, {"quantity": "the gap, in eV", "methods_and_checks": ["DFT in VASP at 0 K, in small ordered cells, from structures that the learned potential PET-MAD proposed. Each functional has its own relaxations, but for the hybrids and any G₀W₀, which are on the r²SCAN+rVV10 structures. Of the checks against measurements that bear on such cells, HSE06 passed 1 and missed none, as the members' records say. A doped cell is one arrangement in one shape of cell, either of which can decide the sign of a change."], "members": [{"member": "Ge", "note": "Its own record lists a doubt.", "r²SCAN+rVV10": 2.51, "PBEsol": 2.23, "LDA": 2.07, "HSE06": 3.71, "dielectric-dependent hybrid": 3.53}, {"member": "Hf", "note": "Its own record lists a doubt.", "r²SCAN+rVV10": 2.49, "PBEsol": 2.23, "LDA": 2.11, "HSE06": 3.68, "dielectric-dependent hybrid": 3.48}, {"member": "Si", "note": "Its own record lists a doubt.", "r²SCAN+rVV10": 2.53, "PBEsol": 2.25, "LDA": 2.13, "HSE06": 3.72, "dielectric-dependent hybrid": 3.61}, {"member": "Sn", "note": "Its own record lists a doubt.", "r²SCAN+rVV10": 2.45, "PBEsol": 2.17, "LDA": 2.06, "HSE06": 3.7, "dielectric-dependent hybrid": 3.5}, {"member": "Zr", "note": "Its own record lists a doubt.", "r²SCAN+rVV10": 2.49, "PBEsol": 2.21, "LDA": 2.11, "HSE06": 3.67, "dielectric-dependent hybrid": 3.46}], "agreement": {"margin": 0.02, "all methods": {"on_each_member's_sign": {"agree": 5, "disagree": 0}, "on_each_pair's_order": {"agree": 0, "disagree": 3, "too_close_to_tell": 7}}, "PBEsol against r²SCAN+rVV10": {"on_each_member's_sign": {"agree": 5, "disagree": 0}, "on_each_pair's_order": {"agree": 5, "disagree": 0, "too_close_to_tell": 5}, "mean_difference": -0.276, "mean_absolute_difference_as_percent_of_the_mean_size": 11.1, "mean_absolute_difference_in_changes_between_members_as_percent_of_their_mean_size": 22.2}, "LDA against r²SCAN+rVV10": {"on_each_member's_sign": {"agree": 5, "disagree": 0}, "on_each_pair's_order": {"agree": 3, "disagree": 0, "too_close_to_tell": 7}, "mean_difference": -0.398, "mean_absolute_difference_as_percent_of_the_mean_size": 16.0, "mean_absolute_difference_in_changes_between_members_as_percent_of_their_mean_size": 77.8}, "HSE06 against r²SCAN+rVV10": {"on_each_member's_sign": {"agree": 5, "disagree": 0}, "on_each_pair's_order": {"agree": 2, "disagree": 1, "too_close_to_tell": 7}, "mean_difference": 1.2, "mean_absolute_difference_as_percent_of_the_mean_size": 48.2, "mean_absolute_difference_in_changes_between_members_as_percent_of_their_mean_size": 83.3}, "dielectric-dependent hybrid against r²SCAN+rVV10": {"on_each_member's_sign": {"agree": 5, "disagree": 0}, "on_each_pair's_order": {"agree": 4, "disagree": 1, "too_close_to_tell": 5}, "mean_difference": 1.02, "mean_absolute_difference_as_percent_of_the_mean_size": 41.0, "mean_absolute_difference_in_changes_between_members_as_percent_of_their_mean_size": 155.6}}}]}